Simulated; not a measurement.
{"formula": "Ba7SrTi8O24", "space_group": "I4mm", "property": "vacancy", "of": {"defect": "Ti vacancy", "site": ["Ti", "8c", 0.2489, 0.2489, 0.8774], "charge": 0}, "method": {"name": "r²SCAN supercell, relaxed in a fixed cell", "program": "dft", "known_error": "In 25 pure metals the vacancy's energy was 0.3 eV from the measured one on average and up to 1.1 eV off, and five vacancies other than O's in compounds with a gap were 0.2 to 1.1 eV too low; no alloy or metallic compound was checked, and of magnetic compounds only two oxides, whose O vacancies were 0.3 and 0.9 eV too high."}, "notes": ["Those differ slightly, which adds to the error of any difference between the runs, and can by itself fail a check.", "It is in a supercell of 80 atoms that repeats every 9.9 Å.", "In the compound the chemical potential of Ti is at most its element's, and wherever it is lower, the vacancy costs less by as much.", "Only the neutral defect was calculated, though in a crystal with a gap a charged one may cost less.", "An element's sites are numbered in the order in which the structure lists them.", "The remaining notes are on the crystal's structure and ground state.", "The gap in r²SCAN is typically 20 to 30% too narrow, by our tests."], "caution": "Some of these results are doubtful; see the notes after them.", "structure": {"cell": {"a": 7.928, "c": 16.353}, "sites": [["Ba", "2a", 0, 0, 0], ["Ba", "2a", 0, 0, 0.2486], ["Ba", "2a", 0, 0, 0.4981], ["Ba", "4b", 0, 0.5, 0.2488], ["Ba", "4b", 0, 0.5, 0.499], ["Sr", "2a", 0, 0, 0.7528], ["Ti", "8c", 0.2482, 0.2482, 0.6292], ["Ti", "8c", 0.2489, 0.2489, 0.8774], ["O", "8c", 0.2455, 0.2455, 0.7406], ["O", "8c", 0.2494, 0.2494, 0.9894], ["O", "8d", 0.2466, 0, 0.8671], ["O", "8d", 0.2481, 0, 0.6189], ["O", "8d", 0.251, 0, 0.1201], ["O", "8d", 0.2511, 0, 0.3679]], "relaxed_in": "r²SCAN", "starting_structure": "an ordered model of a disordered alloy, made by putting other elements into a structure from the Materials Project or the Crystallography Open Database and relaxing it with the learned potential PET-OMat"}, "values": {"formation_energy_with_its_atom_put_in_its_element_eV": 13.43, "the_same_with_no_atom_moved_eV": 17.15, "element_as": "ω-Ti (space group P6/mmm, lower in r²SCAN than its usual form)", "change_of_net_moment_muB": 2.0}, "ground_state": {"method": "r²SCAN", "program": "dft", "energy_above_hull_meV_per_atom": 4, "magnetic_order": "none"}, "notes_on_the_results": {"notes": ["Of the sites that DFT relaxed, the cheapest is Ti2.", "Relaxing moves the nearest atoms: 5 O by between 0.69 Å inwards and 0.40 Å outwards. The distances that shorten by 0.4 Å or more, to under 3.6 Å, are 1 O–Ti from 2.29 to 1.78 Å, 1 O–O from 2.77 to 1.23 Å and 2 O–O from 3.96 to 3.43 Å.", "The crystal's gap in r²SCAN is 2.24 eV, and the vacancy leaves 2.0 empty states in it, about 0.3 eV above the valence band.", "Many real oxides, nitrides and halides trap a hole on one or two anions beside a cation's vacancy, and a functional without exact exchange tends to spread it. So such a vacancy's empty levels may lie much deeper in the gap, and nothing here shows that it is a shallow acceptor.", "The vacancy is set against the supercell relaxed without it, which lies 0.04 eV under the undistorted crystal. A learned potential (PET-OMat) gave DFT its first guesses. It also pushed the atoms around this vacancy to look for other minima, and found nine low ones, of which DFT took the seven lowest. One of those led DFT to the form that counts. Such a search can miss a still lower one. 12 further starting structures for DFT had a new bond or two between the vacancy's anions. Those gave no clearly lower form. Also relaxed: Ti1 from a pushed guess, 0.02 eV higher (its largest move is O's 0.83 Å and its shortest new contact is O–O at 1.23 Å); Ti1 from another pushed guess, 0.06 eV higher (its largest move is O's 1.21 Å and its shortest new contact is O–O at 1.24 Å); Ti2 from another pushed guess, 0.19 eV higher (its largest move is O's 1.38 Å and its shortest new contact is O–O at 1.24 Å); Ti1 from another pushed guess, 0.19 eV higher; Ti1 from another pushed guess, 0.24 eV higher; Ti2 from another pushed guess, 0.26 eV higher; Ti2 from another pushed guess, 0.29 eV higher; Ti1 from another pushed guess, 0.31 eV higher; Ti2 from another pushed guess, 0.33 eV higher; Ti1 from another pushed guess, 0.38 eV higher; Ti1 from another pushed guess, 0.49 eV higher; Ti2 from the undistorted crystal, 0.87 eV higher; and 6 more."]}, "run_times": {"this_property": ["The learned potential PET-OMat, relaxations of a supercell with a vacancy (79 atoms, 2 defect positions): 1.8 min on 16 vCPUs (Intel Xeon).", "r²SCAN relaxation in a fixed cell, 52 runs (8 k-points): from 35 s (80 atoms, 6 steps) to 4.8 min (79 atoms, spin-polarised, 15 steps) on 16 vCPUs (AMD EPYC), summing to 1.7 h.", "r²SCAN single point, 74 runs: from 35 s (80 atoms, 16 k-points) to 3.4 min (79 atoms, 8 k-points, spin-polarised) on 16 vCPUs (AMD EPYC), summing to 92 min.", "r²SCAN single point, 2 runs (40 atoms): 27 s (16 k-points) and 33 s (32 k-points) on 4 vCPUs (AMD EPYC).", "r²SCAN single point, 18 runs (79 atoms, 8 k-points, spin-polarised): 2.2 to 14 min each on 16 vCPUs (AMD EPYC), summing to 60 min.", "Together these used 68 vCPU-hours.", "Its runs, timed or not, include those on the perfect crystal, but not any shared ones behind its element's energy."]}}